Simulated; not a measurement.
{"title": "NH₂* + H* → NH₃(g), at two neighbouring top atoms (Al–NH₂ and Ga–H) on otherwise H-covered GaN(0001)", "sort": "recombinative desorption", "process": "epitaxy on GaN from the vapour, or its doping, pretreatment or contamination", "equation": "NH₂* + H* → NH₃(g)", "surface": "H-covered GaN(0001): the face that ends in Ga. Three top atoms in four bear H, except at the reacting site. The site is two neighbouring top atoms (Al and Ga), of which the first bears NH₂ and the second H. In the equation, * marks a group on the surface.", "series": [{"series": "recombinative desorption, as the site's atoms change (reaction: NH₂* + H* → NH₃(g); crystal: GaN; face: (0001); cover of the other sites: H; site: two neighbouring top atoms)", "what_changes": "the site's atoms", "here": "at two neighbouring top atoms (Al–NH₂ and Ga–H), with one top atom in four uncovered"}, {"series": "recombinative desorption, as the reaction changes (crystal: GaN; face: (0001); cover of the other sites: H; site: two neighbouring top atoms; site's atoms: Al and Ga)", "what_changes": "the reaction", "here": "NH₂* + H* → NH₃(g), at two neighbouring top atoms (Al–NH₂ and Ga–H), with one top atom in four uncovered"}], "method": {"slab": "The slab has 8 atomic layers, and was built at the bulk's r²SCAN+rVV10 lattice constants. Its lowest two layers are held, as is the underside's ending of H on three dangling bonds in four and BF₃ on the fourth. The top's reconstruction and cover were chosen, and weren't tested against others. For this record DFT relaxed all but the 45 held atoms of the slab's 128 (AlGa₄₇B₃N₄₉H₁₉F₉), in a periodic cell of 11.01 by 11.01 Å at 120° (1.05 nm²) that is 25 Å high.", "dft": "Plane-wave PAW DFT in our DFT code, with a cutoff of 570 eV (around which the plane waves fade out), a 2×2 mesh of k-points shifted from Γ by 0.5 and 0.5 of a step, Gaussian smearing of 0.02 eV and a dipole correction. Each gas is one molecule in a box, at the same cutoff. Structures were converged on r²SCAN+rVV10's own forces, to 0.03 eV/Å unless a doubt says otherwise, by our optimiser, in which a learned potential only chooses the next point. Each energy is then a single point with a search for lower electronic states, magnetic ones included. The values in HSE06-D3(BJ), rev-vdW-DF2 and RPBE are such single points on r²SCAN+rVV10's structures, and not those methods' own minima or saddles. RPBE has no dispersion term, so can put a state that dispersion binds, as it does a large adsorbed molecule, far too high.", "search": "Paths were searched with the potential PET-MAD (PET-MAD-S 1.6, learned from r²SCAN without spin), with D3(BJ) added. From 1 choice of reacting atoms it relaxed 95 poses with the bonds half made, tried to climb from 1 of them to saddles, and drove the bonds from 10 other starts, and found 11 paths, repeats included. One of the lowest paths was then tried in DFT. Each saddle has a negative curvature in DFT, and was followed down on both sides. A lower path, or another reaction altogether, may exist.", "zero_point_terms": "They are harmonic, from the vibrations of 11 atoms at and around the reacting bonds, with all the others held. Each is for r²SCAN+rVV10's own states, and needn't suit a method whose value is between others."}, "known_errors": ["This sort of step missed our check against measurements. Against 6 measured barriers to the desorption of H₂ from Si, Ge and diamond, and of HCl and HBr from Ge, with zero-point terms added and the lowest of our mechanisms for each, r²SCAN+rVV10 was off by 0.33 eV on average (15% of their mean size), and too high in 4. On the same structures the error was 0.34 eV (15%) in HSE06-D3(BJ), 0.43 eV (19%) in rev-vdW-DF2, 0.49 eV (21%) in RPBE. Of 8 differences over 0.3 eV between those cases, r²SCAN+rVV10 had the right sign in 8, and was off by 0.63 eV (39%) on average. Most of the references rest on desorption peaks with an assumed prefactor, and are uncertain by about 15%. The largest misses, on diamond, are each for one mechanism. ", "In 94 random steps of this kind, a second search with two to four times the tries found a path more than 0.1 eV lower, or one with no barrier, in 6, where barriers averaged 1.0 eV. Six slower ones hadn't ended, and neither search can find a mechanism that wasn't among its routes.", "On our structures, mostly of non-metals, VASP's single points repeated 133 of r²SCAN+rVV10's barriers to 0.008 eV on average (1% of their mean size), and 159 reaction energies to 0.012 eV (1%). A finer k-mesh moved such values by under 0.01 eV on average (under 1%), and by 0.17 eV at most.", "Energies are electronic ones, extrapolated to no smearing, with no zero-point, thermal or entropy terms and no spin–orbit coupling. They hold for this slab and coverage, and the slab's size wasn't varied for this case."], "doubts": ["Some of these results are doubtful; see the notes after them."], "reacting_bonds": {"site_and_mechanism": "the two groups join and leave", "bonds_to_form": ["N126–H125"], "bonds_to_break": ["Ga3–H125"], "bonds_free_to_break_or_stay": ["Al6–N126"]}, "outcome": "One saddle was found on the path. The path's largest rise is from the surface before the step to the products apart.", "values": [{"quantity": "barrier", "definition": "The energy of the saddle less that of the surface before the step. The path itself starts 0.13 eV above the latter, and no barrier between those two was calculated.", "eV": {"r²SCAN+rVV10": 1.52, "HSE06-D3(BJ)": 1.6, "rev-vdW-DF2": 1.34, "RPBE": 1.3}, "agreement": "The slab's 3 methods with dispersion span 0.26 eV, or 17% of r²SCAN+rVV10's value.", "zero_point_term_to_add_eV": {"r²SCAN+rVV10": -0.09}}, {"quantity": "reverse barrier", "definition": "The energy of the saddle less that of the path's end.", "eV": {"r²SCAN+rVV10": 0.42, "HSE06-D3(BJ)": 0.5, "rev-vdW-DF2": 0.45, "RPBE": 0.47}, "agreement": "The slab's 3 methods with dispersion span 0.08 eV, or 19% of r²SCAN+rVV10's value.", "zero_point_term_to_add_eV": {"r²SCAN+rVV10": -0.18}}, {"quantity": "largest rise", "definition": "Each method's own largest rise from one state to a later one, between the reactants and the products, among the states that it calculated. In r²SCAN+rVV10 it's from the surface before the step to the products apart.", "eV": {"r²SCAN+rVV10": 3.3, "HSE06-D3(BJ)": 3.3, "rev-vdW-DF2": 2.86, "RPBE": 2.31}, "agreement": "The slab's 3 methods with dispersion span 0.44 eV, or 13% of r²SCAN+rVV10's value.", "zero_point_term_to_add_eV": {"r²SCAN+rVV10": -0.05}}, {"quantity": "reaction energy", "definition": "The energy of the products apart less that of the surface before the step. It's negative where the step releases energy. The surface after is the lowest of 2 relaxed forms.", "eV": {"r²SCAN+rVV10": 3.3, "HSE06-D3(BJ)": 3.3, "rev-vdW-DF2": 2.86, "RPBE": 2.31}, "agreement": "The slab's 3 methods with dispersion agree on the sign, and span 0.44 eV, or 13% of r²SCAN+rVV10's value. RPBE, without dispersion, has the same sign as r²SCAN+rVV10.", "zero_point_term_to_add_eV": {"r²SCAN+rVV10": -0.05}}, {"quantity": "reaction energy before anything leaves", "definition": "The energy of the path's end less that of the surface before the step.", "eV": {"r²SCAN+rVV10": 1.1, "HSE06-D3(BJ)": 1.1, "rev-vdW-DF2": 0.89, "RPBE": 0.83}, "agreement": "The slab's 3 methods with dispersion agree on the sign, and span 0.21 eV, or 19% of r²SCAN+rVV10's value. RPBE, without dispersion, has the same sign as r²SCAN+rVV10.", "zero_point_term_to_add_eV": {"r²SCAN+rVV10": 0.08}}, {"quantity": "desorption energy of what leaves", "definition": "The energy of the products apart less that of the path's end. It includes the surface's relaxation afterwards, and no barrier to it was searched for.", "eV": {"r²SCAN+rVV10": 2.2, "HSE06-D3(BJ)": 2.2, "rev-vdW-DF2": 1.98, "RPBE": 1.49}, "agreement": "The slab's 3 methods with dispersion agree on the sign, and span 0.22 eV, or 10% of r²SCAN+rVV10's value. RPBE, without dispersion, has the same sign as r²SCAN+rVV10.", "zero_point_term_to_add_eV": {"r²SCAN+rVV10": -0.13}}], "rate_constants": {"about": "log₁₀ of rates in s⁻¹ over one saddle at one site, by harmonic transition-state theory. Each takes its method's energies, and r²SCAN+rVV10's quantum vibrations of the atoms that the zero-point terms cover, with those under 50 cm⁻¹ raised to that. The spread is that of the methods with dispersion. It isn't the whole error, since tunnelling, other paths, anharmonic motion and the other atoms' entropy are left out. None is given where a barrier is too low for the theory, or from a molecule that the method binds by under 3kT. They haven't been checked against measurements, and aren't rates of growth or etching.", "tables": [{"of": "From the surface before the step over the saddle. The products lie above this saddle, so the whole step can be far slower.", "rates": [{"celsius": 700, "log10_per_second": {"r²SCAN+rVV10": 6.2, "HSE06-D3(BJ)": 5.8, "rev-vdW-DF2": 7.1, "RPBE": 7.4}, "spread_in_decades": 1.3}, {"celsius": 900, "log10_per_second": {"r²SCAN+rVV10": 7.5, "HSE06-D3(BJ)": 7.2, "rev-vdW-DF2": 8.3, "RPBE": 8.5}, "spread_in_decades": 1.1}, {"celsius": 1100, "log10_per_second": {"r²SCAN+rVV10": 8.4, "HSE06-D3(BJ)": 8.2, "rev-vdW-DF2": 9.1, "RPBE": 9.3}, "spread_in_decades": 0.9}]}, {"of": "Backwards from the path's end over the saddle. The molecule can desorb instead, so this doesn't rank gases by how readily they react.", "rates": [{"celsius": 700, "log10_per_second": {"r²SCAN+rVV10": 11.2, "HSE06-D3(BJ)": 10.8, "rev-vdW-DF2": 11.0, "RPBE": 10.9}, "spread_in_decades": 0.4}, {"celsius": 900, "log10_per_second": {"r²SCAN+rVV10": 11.5, "HSE06-D3(BJ)": 11.1, "rev-vdW-DF2": 11.3, "RPBE": 11.2}, "spread_in_decades": 0.4}, {"celsius": 1100, "log10_per_second": {"r²SCAN+rVV10": 11.7, "HSE06-D3(BJ)": 11.4, "rev-vdW-DF2": 11.5, "RPBE": 11.5}, "spread_in_decades": 0.3}]}]}, "notes": ["The search met a form of the surface 0.13 eV below the one that it began from, and energies count from the lower. A state that doesn't share that form may be too high by about as much."], "states": {"about": "All of these are r²SCAN+rVV10's, unless a key names another method. An atom's number is its place in the cell, and a bonded neighbour is any atom within about 1.3 times the sum of the covalent radii, which at a saddle can be a mere contact. Energies count from the surface before the step, with any arriving gas far away. An imaginary wavenumber is from DFT's curvature along a direction that the optimiser's model gave, so its size is a lower limit. Stiff vibrations are the harmonic ones above 1300 cm⁻¹, of the atoms around the reacting bonds alone. A slab's gap and edges are those of the whole thin slab at its k-points, surface states and underside included, so they aren't the material's own. Those points omit Γ, so they can overstate even the slab's gap, and serve only to compare states. Where a molecule has no bound empty level, its LUMO is a state of its box. The dipole is the whole cell's, and is positive where its positive end is on top.", "in_order": [{"state": "the surface before the step", "is": "a minimum", "energy_eV": 0.0, "lengths_Å": {"N126–H125": 2.8, "Ga3–H125": 1.56, "Al6–N126": 1.99}, "stiff_vibrations_per_cm": [1556, 1944, 3428, 3518], "bonded_neighbours_Å": {"Ga3": "H125 1.56, N15 1.96, N13 1.96, N17 1.98", "Al6": "N16 1.87, N17 1.88, N20 1.94, N126 1.99", "H125": "Ga3 1.56", "N126": "H128 1.02, H127 1.02, Al6 1.99, Ga1 2.14"}, "bader_charges_e": {"Ga3": 1.51, "Al6": 2.49, "H125": -0.4, "N126": -1.47}, "gap_eV": {"r²SCAN+rVV10": 3.27, "HSE06-D3(BJ)": 4.17}, "band_edges_from_the_vacuum_eV": {"r²SCAN+rVV10": {"highest_filled": -6.64, "lowest_empty": -3.36}, "HSE06-D3(BJ)": {"highest_filled": -7.16, "lowest_empty": -3.0}}, "dipole_e_Å": 0.95}, {"state": "the path's start", "is": "a minimum", "energy_eV": 0.13, "lengths_Å": {"N126–H125": 3.04, "Ga3–H125": 1.54, "Al6–N126": 1.8}, "other_bonds_since_the_reactants": "Ga1–N126 parted"}, {"state": "the saddle", "is": "a saddle", "energy_eV": 1.52, "lengths_Å": {"N126–H125": 1.42, "Ga3–H125": 1.82, "Al6–N126": 1.89}, "angles_deg": {"Ga3–H125–N126": 140, "Al6–N126–H125": 96}, "imaginary_wavenumber_per_cm": 1184, "stiff_vibrations_per_cm": [1306, 1563, 3477, 3560], "bonded_neighbours_Å": {"Ga3": "H125 1.82, N15 2.07, N13 2.07, N17 2.10", "Al6": "N17 1.86, N126 1.89, N16 1.90, N20 1.90", "H125": "Ga3 1.82", "N126": "H127 1.02, H128 1.02, Al6 1.89"}, "bader_charges_e": {"Ga3": 0.95, "Al6": 2.5, "H125": 0.11, "N126": -1.38}, "gap_eV": {"r²SCAN+rVV10": 1.51, "HSE06-D3(BJ)": 2.13}, "dipole_e_Å": 0.93, "other_bonds_since_the_reactants": "Ga1–N126 parted"}, {"state": "the path's end", "is": "a minimum", "energy_eV": 1.1, "lengths_Å": {"N126–H125": 1.03, "Ga3–H125": 2.66, "Al6–N126": 1.98}, "stiff_vibrations_per_cm": [1306, 1614, 1625, 3155, 3429, 3525], "bonded_neighbours_Å": {"Ga3": "N13 2.13, N15 2.14, N17 2.17", "Al6": "N17 1.83, N20 1.88, N16 1.88, N126 1.98", "H125": "N126 1.03", "N126": "H127 1.02, H128 1.02, H125 1.03, Al6 1.98"}, "bader_charges_e": {"Ga3": 0.63, "Al6": 2.5, "H125": 0.42, "N126": -1.32}, "gap_eV": {"r²SCAN+rVV10": 1.25, "HSE06-D3(BJ)": 1.79}, "dipole_e_Å": 1.08, "other_bonds_since_the_reactants": "Ga1–N126 parted"}, {"state": "the surface after the step", "is": "a minimum", "bonded_neighbours_Å": {"Ga3": "N13 2.15, N17 2.18, N15 2.19", "Al6": "N17 1.79, N16 1.84, N20 1.84"}, "bader_charges_e": {"Ga3": 0.66, "Al6": 2.45}, "gap_eV": {"r²SCAN+rVV10": 1.15, "HSE06-D3(BJ)": 1.66}, "band_edges_from_the_vacuum_eV": {"r²SCAN+rVV10": {"highest_filled": -5.07, "lowest_empty": -3.92}, "HSE06-D3(BJ)": {"highest_filled": -5.24, "lowest_empty": -3.58}}, "dipole_e_Å": 0.63}, {"state": "the leaving gas", "is": "a molecule of NH₃", "lengths_Å": {"N126–H125": 1.01}, "stiff_vibrations_per_cm": [1670, 1671, 3478, 3593, 3595], "bonded_neighbours_Å": {"H125": "N126 1.01", "N126": "H128 1.01, H127 1.01, H125 1.01"}, "bader_charges_e": {"H125": 0.35, "N126": -1.05}, "homo_lumo_gap_eV": {"r²SCAN+rVV10": 6.24, "HSE06-D3(BJ)": 6.76}}]}, "structures": {"about": "Positions in Å of the reacting groups and the atoms that hold them, with the vacuum along +z. The slab is periodic in its plane, so two bonded atoms may be printed a cell apart. The minima and saddles are r²SCAN+rVV10's.", "the path's start": "Ga3 0.93 1.62 16.53; Al6 3.64 3.13 16.43; N13 1.81 0.01 15.78; N15 -0.91 1.57 15.75; N16 4.60 1.64 15.72; N17 1.86 3.17 15.77; N20 4.57 4.70 15.78; H125 0.78 1.60 18.07; N126 3.56 2.81 18.19; H127 2.79 3.08 18.78; H128 4.37 2.64 18.77", "the saddle": "Ga3 0.97 1.61 16.72; Al6 3.62 3.17 16.36; N13 1.80 -0.01 15.76; N15 -0.88 1.56 15.80; N16 4.57 1.63 15.77; N17 1.87 3.22 15.72; N20 4.58 4.71 15.80; H125 2.13 2.12 18.03; N126 3.31 2.88 18.20; H127 2.95 3.65 18.76; H128 3.99 2.38 18.75", "the path's end": "Ga3 0.96 1.59 16.86; Al6 3.64 3.19 16.28; N13 1.80 -0.03 15.75; N15 -0.90 1.56 15.79; N16 4.57 1.63 15.77; N17 1.88 3.22 15.75; N20 4.59 4.73 15.77; H125 2.81 2.56 18.51; N126 3.63 3.13 18.26; H127 3.52 4.03 18.72; H128 4.47 2.69 18.64"}, "notes_on_the_results": {"doubts": ["As relaxed, the surface differs from the surface as it was built and described: it has gained 1 Ga–N bond."]}, "run_times": ["relaxations with the learned potential PET-MAD and D3(BJ) (128 atoms): 102 s on 8 vCPUs (AMD EPYC).", "search for the step's paths with the learned potential PET-MAD and D3(BJ) (128 atoms): 951 s on 16 vCPUs (AMD EPYC).", "r²SCAN+rVV10 relaxation in our DFT code, with the learned potential PET-MAD choosing the steps, 4 runs (124 to 128 atoms): 98 to 356 s each on 16 vCPUs (AMD EPYC 9755, Intel Xeon).", "r²SCAN+rVV10 single point in our DFT code, with a search for lower electronic states, 8 runs (124 to 128 atoms): 200 to 334 s each on 16 vCPUs (AMD EPYC, AMD EPYC 9755, Intel Xeon).", "r²SCAN+rVV10 search for saddles and their ends in our DFT code, with the learned potential PET-MAD choosing the steps (128 atoms): 2,625 s on 16 vCPUs (Intel Xeon).", "r²SCAN+rVV10 relaxation of a molecule in our DFT code, with the learned potential PET-MAD choosing the steps (4 atoms): 15 s on 8 vCPUs (AMD EPYC).", "r²SCAN+rVV10 single point of a molecule in our DFT code, with a search for lower electronic states (4 atoms): 16 s on 8 vCPUs (AMD EPYC).", "rev-vdW-DF2 single point of a molecule in our DFT code, with a search for lower electronic states (4 atoms): 11 s on 8 vCPUs (AMD EPYC).", "RPBE single point of a molecule in our DFT code, with a search for lower electronic states (4 atoms): 14 s on 8 vCPUs (Intel Xeon).", "HSE06-D3(BJ) single point of a molecule in our DFT code, with a search for lower electronic states (4 atoms): 11 s on 8 vCPUs (AMD EPYC).", "rev-vdW-DF2 single point in our DFT code, with a search for lower electronic states (128 atoms): 123 s on 16 vCPUs (AMD EPYC).", "RPBE single point in our DFT code, with a search for lower electronic states (128 atoms): 147 s on 16 vCPUs (AMD EPYC 9755).", "HSE06-D3(BJ) single point in our DFT code, with a search for lower electronic states (128 atoms): 24 s on one H100.", "rev-vdW-DF2 single points on 3 structures in our DFT code, with a search for lower electronic states (128 atoms): 842 s on 16 vCPUs (Intel Xeon).", "RPBE single points on 3 structures in our DFT code, with a search for lower electronic states (128 atoms): 380 s on 16 vCPUs (Intel Xeon).", "HSE06-D3(BJ) single points on 3 structures in our DFT code, with a search for lower electronic states (128 atoms): 5,399 s on 16 vCPUs (Intel Xeon).", "r²SCAN+rVV10 force constants by finite differences in our DFT code, 4 runs (124 to 128 atoms): 892 to 3,102 s each on 16 vCPUs (AMD EPYC, Intel Xeon).", "r²SCAN+rVV10 force constants by finite differences in our DFT code (4 atoms): 128 s on 8 vCPUs (Intel Xeon)."]}